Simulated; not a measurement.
{"formula": "MgAl2GeO6", "space_group": "C2/c", "property": "effective masses", "method": {"name": "r²SCAN without spin–orbit coupling or phonons, as the bare bands' conductivity masses, averaged over each edge's carriers at 300 K", "program": "The DFT code and BoltzTraP2 26.3.1", "known_error": "We have no test on bands as narrow as its holes', whose masses depend strongly on the functional, and whose real carriers often hop as small polarons, while in our tests the electrons' masses of 12 semiconductors were 8% off HSE06's."}, "notes": ["A carrier's mass is the harmonic mean over directions.", "The distance to the next band is the least at one k-point, among the states within 0.1 eV of the edge.", "The remaining notes are on the crystal's structure and ground state.", "The gap in r²SCAN is typically 20 to 30% too narrow, by our tests."], "structure": {"cell": {"a": 8.76, "b": 10.169, "c": 5.536, "beta": 115.11}, "sites": [["Mg", "4e", 0, 0.1004, 0.25], ["Al", "8f", 0.1333, 0.4214, 0.1778], ["Ge", "4e", 0, 0.8134, 0.25], ["O", "8f", 0.1064, 0.2509, 0.0707], ["O", "8f", 0.1165, 0.4382, 0.4812], ["O", "8f", 0.1288, 0.0755, 0.6719]], "relaxed_in": "r²SCAN", "starting_structure": "a calculated one from the Alexandria database"}, "values": {"electron_mass_mₑ": 0.46, "electron_masses_by_direction_mₑ": {"at 2° from the normal to the ab plane": 0.41, "along b": 0.47, "at 2° from a": 0.5}, "electron_density_of_states_mass_mₑ": 0.45, "effective_density_of_conduction_states_at_300_K_per_cm3": 7.6e+18, "conduction_bottom_at": "Γ", "distance_to_the_next_conduction_band_eV": 2.04, "hole_mass_mₑ": 3.1, "hole_masses_by_direction_mₑ": {"along a": 1.6, "normal to the ab plane": 3.3, "along b": 23}, "hole_density_of_states_mass_mₑ": 3.5, "effective_density_of_valence_states_at_300_K_per_cm3": 1.6e+20, "valence_top_at": "Γ", "distance_to_the_next_valence_band_eV": 0.48}, "ground_state": {"method": "r²SCAN", "program": "dft", "energy_above_hull_meV_per_atom": 116, "magnetic_order": "none"}, "run_times": {"this_property": ["r²SCAN single point with band energies, 5 runs (20 atoms, 36 k-points): from 4 s (bands at 72 k-points) to 15 s (bands at 320 k-points) on 16 vCPUs (AMD EPYC), summing to 53 s.", "BoltzTraP2, band interpolation and Boltzmann transport (20 atoms, 3 bands, 457 irreducible k-points): 6 s on 4 vCPUs (AMD EPYC).", "Together these used 15 vCPU-minutes."]}}